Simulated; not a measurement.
{"formula": "Pd(NO3)2", "space_group": "P2_1/c", "property": "spin–orbit splittings at the band edges", "method": {"name": "r²SCAN with spin–orbit coupling", "program": "dft", "known_error": "In our tests on 11 semiconductors with no atom heavier than tellurium, r²SCAN's split-off energies were typically 5% under the measured ones (in Carrier and Wei, arXiv:cond-mat/0403409), while its gaps are usually too narrow, and its spin splittings have had only one test against measurement (Sakano et al., arXiv:1205.3005)."}, "notes": ["The bands, and so the gap, were made self-consistent with spin–orbit coupling, with no atom moved.", "The crystal has an inversion, which with time reversal keeps every level twofold, so no band's spins are split.", "Coordinates of k are in the reciprocal axes of the conventional cell.", "The remaining notes are on the crystal's structure and ground state.", "In our tests on compounds of Rh, Ir, Pd, Pt or Au with oxygen or a halogen, the gap in r²SCAN+rVV10 was typically 30 to 50% narrower than HSE06's, which may itself be too wide."], "structure": {"cell": {"a": 4.61, "b": 5.93, "c": 8.138, "beta": 108.52}, "sites": [["Pd", "2a", 0, 0, 0], ["N", "4e", 0.2938, 0.1848, 0.3279], ["O", "4e", 0.031, 0.1935, 0.2099], ["O", "4e", 0.3315, 0.1919, 0.9614], ["O", "4e", 0.5014, 0.0684, 0.3171]], "relaxed_in": "r²SCAN+rVV10", "starting_structure": "a calculated one from the Materials Project"}, "values": {"r²SCAN_gap_without_the_coupling_eV": 1.84, "r²SCAN_gap_with_the_coupling_eV": 1.83, "valence_top_at": "Γ", "conduction_bottom_at": "zone-boundary point k = (0.5, 0, 0)", "valence_spin_splitting_meV": 0, "valence_spin_splitting_coefficient_α_eV_Å": 0, "conduction_spin_splitting_meV": 0, "conduction_spin_splitting_coefficient_α_eV_Å": 0}, "ground_state": {"method": "r²SCAN+rVV10", "program": "dft", "energy_above_hull_meV_per_atom": 0, "magnetic_order": "none"}, "notes_on_the_results": {"notes": ["Without the coupling, neither edge is a threefold level that lies clear of the other bands, so no split-off energy is given."]}, "run_times": {"this_property": ["r²SCAN single point (18 atoms, 54 k-points): 7 s on 4 vCPUs (AMD EPYC).", "r²SCAN single point (18 atoms, 200 k-points): 5 s on 16 vCPUs (AMD EPYC).", "r²SCAN single point with band energies (18 atoms, 54 k-points, bands at 101 k-points): 6 s on 16 vCPUs (AMD EPYC).", "r²SCAN single point with band energies (18 atoms, 54 k-points, bands at 11 k-points): 9 s on 4 vCPUs (AMD EPYC).", "r²SCAN+SOC single point with band energies (18 atoms, 54 k-points, with a search for the band edges): 6.1 min on 16 vCPUs (AMD EPYC).", "Together these used 1.7 vCPU-hours."]}}